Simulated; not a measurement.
{"formula": "Ca2Ag3Al5", "space_group": "Ibam", "property": "optical response and colour of a metal", "method": {"name": "r²SCAN", "program": "dft", "known_error": "In our tests on 21 metals, its reflectance near 633 nm missed the measured one by 4 percentage points in the median, but by 19 to 28 in copper, TiN and AuAl₂, and in an earlier test by 38 in VN."}, "notes": ["The spectrum is that of independent particles, without local fields or spin–orbit coupling. The free electrons' damping isn't calculated, but taken as 0.1 eV. The transitions between bands are smeared by 0.1 eV, and their lifetimes, which would smooth peaks and dips, are left out.", "A reflectance is a flat surface's at normal incidence, and the colour is that of its mirror reflection in daylight. They and ε are means over polarisations. The film is free-standing and has that mean ε, and the sunlight is AM1.5G. The sphere is far smaller than the wavelength, and a value for a range is a mean over photon energy. The dip is the lowest clear local minimum from 390 to 750 nm, and its place is only rough.", "r²SCAN puts the filled d bands of Ag too high, so any transitions from them begin too low, in a true metal by some tenths of an eV.", "The lowest plasmon is taken as the first energy at which ε₁ rises through zero with an ε₂ under 2, or under 5 if that zero is sharp. The strongest peak of energy loss can lie far higher. Over 8 eV ε₁ often grazes zero, so the plasmon can be many eV wide, and another zero could have counted. Its energy hasn't been tested against measurement."], "values": {"unscreened_plasma_energy_of_free_electrons_eV": 4.79, "least_unscreened_plasma_energy_over_polarisations_eV": 4.66, "polarisation_of_plasmon_and_onset": "none, as they are those of the mean ε", "lowest_plasmon_eV": 11.97, "interband_onset_eV": null, "reflectance_percent": {"450 nm": 46, "550 nm": 55, "633 nm": 61, "650 nm": 62}, "permittivity_at_633_nm": {"ε1": -7.8, "ε2": 12}, "dip_in_reflectance": {"wavelength_nm": 460, "reflectance_percent": 46}, "interband_ε2": {"0.5 eV": 100, "0.75 eV": 44, "1 eV": 24, "1.25 eV": 14, "1.5 eV": 14, "2 eV": 11, "3 eV": 13, "5 eV": 4.1}, "plasmonic_quality_−ε1/ε2_at_633_nm": 0.65, "colour_CIELAB": {"L*": 79, "a*": 3, "b*": 8, "C*": 9}, "sunlight_absorbed_by_an_opaque_piece_percent": 32, "daylight_through_a_10_nm_film_percent": 36, "width_of_hyperbolic_range_eV": 0.0, "absorption_of_a_small_sphere_in_water_um2_per_um3": {"400 to 700 nm": 22, "700 to 1350 nm": 5.0}, "mean_interband_ε2_from_800_to_2500_nm": 32}, "structure": {"cell": {"a": 11.38, "b": 11.997, "c": 6.025}, "sites": [["Ca", "8j", 0.2488, 0.3722, 0], ["Ag", "4a", 0, 0, 0.25], ["Ag", "8j", 0.1392, 0.6227, 0], ["Al", "4b", 0.5, 0, 0.25], ["Al", "8g", 0, 0.253, 0.25], ["Al", "8j", 0.1361, 0.1226, 0]], "relaxed_in": "r²SCAN", "starting_structure": "a calculated one from the Alexandria database"}, "ground_state": {"method": "r²SCAN", "program": "dft", "energy_above_hull_meV_per_atom": 44, "magnetic_order": "none"}, "notes_on_the_results": {"notes": ["The free electrons' plasma energy is 4.79 eV (4.7 along a, 4.7 along b and 5.0 along c). With the transitions between bands, the lowest plasmon lies at 11.97 eV, where the mean ε₁ rises through zero and ε₂, with the free electrons' part, is 0.68.", "Up to 8 eV, the mean ε₂ of the transitions between bands has a local peak of 13 at 3.0 eV. It is already over 1 at 0.3 eV, the lowest energy that is looked at, so no onset is given. A clear window, in which it stays under 1 just above the plasmon, is looked for only where the plasmon lies under 5 eV.", "At 633 nm, depending on the polarisation, it reflects 56% along a, 65% along b and 63% along c, a contrast of 8 points by the unrounded values.", "The absorption of a small sphere of it in water has no strong, clear peak between 0.5 and 5 eV, but rises to 128 μm² per μm³ by 5 eV. The sphere's plasmon needs ε₁ near −3.5 and a small ε₂.", "From 2.48 eV to 3.07 eV, ε₁ is negative for one polarisation and positive for another. But to count as hyperbolic it has to be larger in size than ε₂ in both, and no such range is 0.05 eV wide. Within that stretch it comes nearest at 2.60 eV, where ε is 0.66 + 11i along a, −2.6 + 9.8i along b and −3.2 + 10i along c."]}, "run_times": {"this_property": ["r²SCAN single point with independent-particle optics (20 atoms, 144 k-points, 232 bands, k·p interpolation between the k-points): 52 s on 16 vCPUs (AMD EPYC)."]}}